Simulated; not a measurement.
{"formula": "TlP2IO8", "space_group": "C2/m", "property": "electric field gradients and quadrupole couplings", "method": {"name": "r²SCAN", "program": "dft", "known_error": "In our tests on 74 crystals, 83 quadrupole couplings of various elements lay typically 10% from the measured ones, and within 25% four times in five, though small ones can be far off."}, "notes": ["The gradients are for atoms at rest. Vzz is the tensor's principal value of largest size. A coupling is the size of eQVzz/h, for the isotope's tabulated quadrupole moment Q (Stone, IAEA, INDC(NDS)-0833, 2021). A site's number counts its element's sites in the structure's order.", "Spin–orbit coupling is left out, which can move the gradients at and beside Tl and I. In our tests it moved some heavy elements' by next to nothing, and Bi's in Bi₂Se₃ by over half.", "We haven't compared a gradient at Tl with measurement, so the known error doesn't cover it.", "The remaining notes are on the crystal's structure and ground state.", "The gap in r²SCAN is typically 20 to 30% too narrow, by our tests.", "With spin–orbit coupling a gap in r²SCAN is usually too narrow, so it needn't be nearer the real one than the gap without."], "structure": {"cell": {"a": 8.256, "b": 5.337, "c": 8.535, "beta": 95.27}, "sites": [["Tl", "2a", 0, 0, 0], ["P", "4i", 0.3735, 0, 0.6998], ["I", "2c", 0, 0, 0.5], ["O", "4i", 0.2486, 0, 0.55], ["O", "4i", 0.308, 0, 0.8552], ["O", "8j", 0.0156, 0.2643, 0.3201]], "relaxed_in": "r²SCAN", "starting_structure": "a calculated one from the Alexandria database"}, "values": {"sites": {"Tl": {"Vzz_1e21_V_per_m2": -6.6, "asymmetry": 0.25}, "P": {"Vzz_1e21_V_per_m2": -5.38, "asymmetry": 0.11}, "I": {"Vzz_1e21_V_per_m2": -14.6, "asymmetry": 0.13, "Vzz_axis": "along b", "isotope": "127I", "quadrupole_coupling_size_MHz": 244, "highest_NQR_line_MHz": 72.8}, "O1": {"Vzz_1e21_V_per_m2": 12.5, "asymmetry": 0.44, "isotope": "17O", "quadrupole_coupling_size_MHz": 7.75, "highest_NQR_line_MHz": 2.24}, "O2": {"Vzz_1e21_V_per_m2": 7.41, "asymmetry": 0.17, "isotope": "17O", "quadrupole_coupling_size_MHz": 4.59, "highest_NQR_line_MHz": 1.37}, "O3": {"Vzz_1e21_V_per_m2": 11.9, "asymmetry": 0.48, "isotope": "17O", "quadrupole_coupling_size_MHz": 7.35, "highest_NQR_line_MHz": 2.12}}}, "ground_state": {"method": "r²SCAN", "program": "dft", "energy_above_hull_meV_per_atom": 102, "magnetic_order": "none"}, "notes_on_the_results": {"notes": ["By Löwdin's projections, I's p orbital along the axis of Vzz holds 0.89 electrons, and the two across it 0.81 each on average. These counts move charge from anions to cations, so they compare only between sites with like neighbours, and to about 0.03 electron. In our tests an imbalance of under 0.2 electron followed the gradient poorly."]}, "run_times": {"this_property": ["r²SCAN single point with electric field gradients (12 atoms, 243 k-points): 7 s on 4 vCPUs (AMD EPYC).", "r²SCAN single point (12 atoms, 243 k-points): 10 s on 4 vCPUs (AMD EPYC).", "Together these used 68 vCPU-seconds."]}}